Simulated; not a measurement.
{"formula": "Rb2ScNpTe4", "space_group": "P2/m", "property": "orbital make-up of the electronic states", "method": {"name": "r²SCAN+rVV10, with Löwdin's projections of the states", "program": "our DFT code", "known_error": "In our tests on 61 crystals, our DFT code and VASP agreed within 0.05 eV on a centre and 1 point on a share nine times in ten, but another choice of orbitals often changes a share by 10 to 60% of itself, and typically moves a centre by 0.1 eV, or by 0.3 for an early metal's d and 0.7 for a metal's p."}, "notes": ["Our DFT code projects the states on free atoms' orbitals, made orthogonal by Löwdin's method, and our own script averages over energy, so counts and shares are approximate.", "A shell's centre is the mean energy of the middle 80% of its filled states, over all its element's atoms, and its marks are the means around their 10% and 90% points. Its count includes its share of the bonds, so a formally empty shell has one too.", "Energies are from the valence-band top, and states are counted down to −12 eV, or −17 for Rb 4p, Sc 3d, Np 6d, Te 5s and Te 5p. A shell may have gaps between its marks, so its centre is a mean and needn't be a level. Weight in a distant band can pull a mark far out, and the centre too.", "In reality the 5f states of Np are much changed by spin–orbit coupling and by correlation, which are left out, so their figures are only a rough guide.", "The shares of the highest filled and the lowest empty state are means over any states that are degenerate with them. Those within 0.3 eV can differ, since a flatter band nearby can outweigh that state.", "The rest of the states lies in shells that aren't named, such as most elements' outer s, or in no orbital, as between the atoms. Most metals' empty p shells aren't projected on, so their neighbours' counts and shares take in part of that weight.", "The d shells of Sc and Np are wide enough to take in part of the neighbours' states, so their weight in the filled states can be too high.", "These states are calculated without spin–orbit coupling, which would split Rb 4p and Te 5p, and could mix or swap the make-up of the band edges.", "The remaining notes are on the crystal's structure and ground state.", "A partly filled 5f shell has several states in r²SCAN, and a calculation can end in one that is up to 0.1 eV per atom above the lowest, with another gap and another ranking of the magnetic orders.", "The ground state's moments on neptunium are the spins alone, without the orbital moments that spin–orbit coupling brings. The real moments on neptunium, and their order, may be quite different, or they may vanish.", "The ground state's two gaps alone don't show whether spin–orbit coupling has inverted the bands.", "With moments on an open 5f shell, the gap in r²SCAN+rVV10 was typically one to two thirds of HSE06's in our tests, both without spin–orbit coupling, which may narrow them.", "With spin–orbit coupling a gap in r²SCAN+rVV10 is usually too narrow, unless the bands are inverted, so it needn't be nearer the real one than the gap without.", "r²SCAN+rVV10 can choose the wrong magnetic order, or give one to a crystal that really has none."], "structure": {"cell": {"a": 7.727, "b": 4.456, "c": 8.809, "beta": 106.99}, "sites": [["Rb", "1a", 0, 0, 0], ["Rb", "1e", 0.5, 0.5, 0], ["Sc", "1f", 0, 0.5, 0.5], ["Np", "1g", 0.5, 0, 0.5], ["Te", "2m", 0.2168, 0, 0.6951], ["Te", "2n", 0.2501, 0.5, 0.2979]], "relaxed_in": "r²SCAN+rVV10", "starting_structure": "a calculated one from the Alexandria database"}, "values": {"filled_shells": {"Rb 4p": {"electrons_per_atom": 6.0, "centre_eV": -12.0, "lower_mark_eV": -12.2, "upper_mark_eV": -11.4}, "Sc 3d": {"electrons_per_atom": 1.6, "centre_eV": -2.49, "lower_mark_eV": null, "upper_mark_eV": -1.7}, "Np 6d": {"electrons_per_atom": 2.0, "centre_eV": null, "lower_mark_eV": null, "upper_mark_eV": -1.8}, "Np 5f": {"electrons_per_atom": 4.2, "centre_eV": -0.77, "lower_mark_eV": -1.8, "upper_mark_eV": -0.4}, "Te 5s": {"electrons_per_atom": 1.7, "centre_eV": -10.79, "lower_mark_eV": -11.6, "upper_mark_eV": -10.3}, "Te 5p": {"electrons_per_atom": 4.8, "centre_eV": -2.44, "lower_mark_eV": -3.6, "upper_mark_eV": -1.4}}, "shares_within_0.3_eV_of_the_valence_band_top_percent": {"Np 5f": 64, "Te 5p": 28, "Np 6d": 4, "Sc 3d": 3, "the rest": 1}, "shares_within_0.3_eV_of_the_conduction_band_bottom_percent": {"Sc 3d": 61, "Np 6d": 18, "Te 5p": 6, "Np 5f": 4, "the rest": 11}, "shares_of_the_highest_filled_state_percent": {"Np 5f": 60, "Te 5p": 35, "Sc 3d": 4, "the rest": 1}, "shares_of_the_lowest_empty_state_percent": {"Sc 3d": 57, "Np 6d": 24, "Te 5p": 4, "the rest": 15}}, "ground_state": {"method": "r²SCAN+rVV10", "program": "our DFT code", "energy_above_hull_meV_per_atom": 18, "magnetic_order": "antiferromagnetic"}, "notes_on_the_results": {"notes": ["Part of Np 6d lies far down, among the s bands, which pull its lower mark down to −10.8 eV, and can pull its centre too, which comes out at −3.58 eV, so neither is given as a value.", "Part of Sc 3d lies far down, among the s bands, which pull its lower mark down to −6.4 eV, so that isn't given as a value.", "The highest energy at which Rb 4p holds most of the states is −11.69 eV, and the next band begins 0.05 eV above that."]}, "run_times": {"this_property": ["Our DFT code, r²SCAN+rVV10 single point with density of states (16 atoms, 63 k-points, 390-point k-mesh for the density of states, spin-polarised): 2.6 min on 16 vCPUs (AMD EPYC)."]}}